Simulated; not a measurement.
{"formula": "ScNbSi2O8", "space_group": "I-4m2", "property": "spin–orbit splittings at the band edges", "method": {"name": "r²SCAN with spin–orbit coupling", "program": "dft", "known_error": "In our tests on 11 semiconductors with no atom heavier than tellurium, r²SCAN's split-off energies were typically 5% under the measured ones (in Carrier and Wei, arXiv:cond-mat/0403409), while its gaps are usually too narrow, and its spin splittings have had only one test against measurement (Sakano et al., arXiv:1205.3005)."}, "notes": ["The bands, and so the gap, were made self-consistent with spin–orbit coupling, with no atom moved.", "Coordinates of k are in the reciprocal axes of the conventional cell.", "The remaining notes are on the crystal's structure and ground state.", "In a wide-gap oxide of Ti, V, Nb, Ta, Mo or W, the gap in r²SCAN is typically 0 to 15% below the measured edge of absorption, by our tests."], "structure": {"cell": {"a": 6.491, "c": 5.913}, "sites": [["Sc", "2a", 0, 0, 0], ["Nb", "2c", 0, 0.5, 0.25], ["Si", "2b", 0, 0, 0.5], ["Si", "2d", 0, 0.5, 0.75], ["O", "8i", 0.1924, 0, 0.6754], ["O", "8i", 0.3184, 0, 0.0621]], "relaxed_in": "r²SCAN", "starting_structure": "a calculated one from the Alexandria database"}, "values": {"r²SCAN_gap_without_the_coupling_eV": 3.35, "r²SCAN_gap_with_the_coupling_eV": 3.35, "valence_top_at": "Γ", "conduction_bottom_at": "near k = (0.46, 0.46, 0)", "valence_spin_splitting_meV": 0, "valence_spin_splitting_coefficient_α_eV_Å": "under 0.05", "conduction_spin_splitting_meV": 5, "conduction_spin_splitting_coefficient_α_eV_Å": 0.05}, "ground_state": {"method": "r²SCAN", "program": "dft", "energy_above_hull_meV_per_atom": 44, "magnetic_order": "none"}, "notes_on_the_results": {"notes": ["Without the coupling, neither edge is a threefold level that lies clear of the other bands, so no split-off energy is given.", "Spins at the valence edge: the band's two branches lie within 1 meV of each other. Near Γ they have no splitting that is linear in k, or one with a coefficient under 0.05 eV Å.", "Spins at the conduction edge: the band's two branches lie 5.4 meV apart. The edge lies 0.057 Å⁻¹ from the zone-boundary point k = (0.5, 0.5, 0), where time reversal makes them meet, and 1.5 meV lower than the band there. Near that point they part by 2αk, with a linear coefficient α of 0.05 eV Å across [0 0 1] and next to nothing along it. The spins point towards the point or away from it, in a radial pattern. Their component along any one axis makes up at most 56% of their squared length, with each direction of k weighted by its splitting squared. The points that are equivalent to it, or nearly, have other axes, and over them all the share is 50%. Rashba's pattern makes up 0% of the spins' squared length, with the same weights."]}, "run_times": {"this_property": ["r²SCAN+SOC single point with band energies (12 atoms, 72 k-points, with a search for the band edges over many further k-points): 20 s on 16 vCPUs (AMD EPYC)."]}}